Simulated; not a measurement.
{"subject": "A step of wet etching: the Si–H bond of SiH(SiH₃)₂–H, attacked in water by OH⁻, with 6 further water molecules", "context": "The cluster is a free molecule that stands for one site of silicon, with no lattice to hold it. The etchant is met in TMAH, KOH and ammonia baths. Clusters and etchants are crossed systematically, so this needn't be a workable etch, and one step's rate isn't a film's etch rate.", "cluster_smiles": "[SiH3][SiH:1]([SiH3])[H:2]", "etchant_smiles": "[OH-:3]", "numbered_atoms": "1 is the centre, 2 leaves it, and 3 or an atom like it attacks. Protons on N, O, S and halogens are free to move, so the names are of the starting forms.", "total_charge": -1, "method": {"search": "A learned potential (OrbMol-v2), with a correction for the solvent that we fitted to DFT, searched at random for the complexes, intermediates and saddles, with protons passing directly or by way of the other molecules. It kept only paths on which the named etchant breaks the named bond, though a water may bind the centre too, and which leave the cluster's other bonds whole. So an attack by another of the molecules, on another bond or on a capping group may be faster. Most of that search ran on a quicker network that we taught to copy the potential, which then refined the lowest. All structures are closed shells, so no path by way of radicals, or of the solid's own electrons and holes, was searched.", "structures_and_vibrations": "B3LYP-D4 in PySCF, in a C-PCM continuum of water with SMD's radii (but at least 2 Å for metals), then converged the lowest candidates, followed each saddle downhill to both its ends by relaxations in short steps, and gave the vibrations, by differences of its forces. Its basis is def2-SVP on H to F, and def2-TZVP on heavier atoms without the main groups' f functions, with diffuse functions on N, chalcogens and halogens. Every structure, vibration and energy here is from DFT or beyond. ", "energies": "Final energies are single points by PySCF, in the def2-TZVPD basis with density fitting, in SMD's continuum of water at 25 °C, with SMD18's radii for Br and I and at least 2 Å for each metal. Elements past Kr have def2's scalar-relativistic core potentials, and there is no other relativity, no spin–orbit coupling and no counterpoise correction. The second continuum is C-PCM, with 1.2 times the van der Waals radii (1.32 Å for H, and at least 2.4 Å for metals) and no surface tensions. The values in a vacuum are on the same structures. There most ions with two or more negative charges don't bind their last electrons, which only the basis holds in. CCSD(T) is a composite estimate of its basis limit in a vacuum, with ωB97M-V's solvation energy added: Hartree–Fock in quadruple zeta, MP2's correlation extrapolated from triple and quadruple zeta (both by PySCF), and Psi4's DLPNO-CCSD(T) less its local MP2 in triple zeta, with its normal cut-offs, but for a tight one on pairs and looser ones on triples. The bases are jun-cc-pV(n+d)Z for H, B to F and Al to Cl, cc-pwCVnZ for the d block, and aug-cc-pwCVnZ less its highest diffuse shell for the heavier p block, with core potentials from Cu on. The d block's outer cores and the heavier p block's d shells are correlated, and other cores are frozen. On 14 small reactions of ours, the local approximation was 0.014 eV (0.6% of their mean size) from canonical CCSD(T) on average, and at most 0.04 eV (3%), and bound every complex a little too weakly.", "charges_and_bond_orders": "Charges, Wiberg's bond orders (both in intrinsic atomic orbitals) and frontier levels are ωB97M-V's in SMD. Atoms are numbered by their lines in that point's own structure, and angles are in degrees.", "free_energies": "A free energy adds to each method's energy the zero-point and thermal terms of a rigid rotor and harmonic oscillator, with Grimme's free-rotor entropy for soft modes, at 1 mol/L. Each state is the lowest arrangement that was found for it, with no symmetry number or entropy of conformers, so values are for one bond. Changes of conformer and of hydrogen bonds, the moves of protons away from an intermediate's centre or within the reactants' and products' complexes, and a metal's uptake of water are all taken to be fast.", "barriers_and_rates": "The barrier is the largest rise in free energy along the path, from the separate reactants, their complex, or any intermediate that is reached before that rise's top. B3LYP-D4, with estimated thermal terms, judges which minima off the path are so reached. But where such a minimum seemed deep enough to raise the barrier, and its way in lay within about 30 kJ/mol of that top, ωB97M-V at 25 °C settles it for all methods. Every method's barrier is along the path that is lowest by ωB97M-V, which needn't be its own lowest. Rates are Eyring's, with no tunnelling or recrossing. The continuum is that of pure water at 25 °C at every temperature, which is a rough stand-in for a hot or concentrated bath, and its own entropy is counted in the energy. Bringing molecules together costs a gas's entropy here, so a barrier from the separate reactants probably grows too fast with temperature, by roughly 15 kJ/mol in 100 K, and these rates give no reliable activation energy."}, "known_errors": "These calculations missed their check against measurements, in every method. On 31 measured rates of molecules in water, ωB97M-V's barriers are 13 kJ/mol (17%) off on average, which is over a hundredfold in rate. It orders 49 of 53 clearly different pairs of molecules' rates rightly, but its differences are about as far off as the measured ones are large. Against 19 etch rates of Si, Ge and their compounds, each taken as one site's barrier, it's 27 kJ/mol (30%) off, and orders only 16 of 21 clear pairs rightly, so it doesn't predict selectivities. Its 22 activation energies are 30 kJ/mol (51%) too low on average. No molecule tested an oxidation, fluoride's attack on Si, or any bond of Si or Ge but Si–O, and nothing tested HfO₂, ZrO₂, a low-k film or any III–V compound but AlN. For Si–Si and Si–H bonds, ωB97M-V's barriers are 4 kJ/mol (5%) off on average against five etch rates of silicon, in baths with no oxidant. Water's own path also runs in such a bath, so a barrier above water's doesn't mean that this etchant slows the step. In our own tests, three new searches in place of the one, with an earlier and less thorough way of following them up, moved 102 barriers by 4 kJ/mol (6%) on average, 13 of them by over 10, and by at most 26. Converging and vibrating the structures again in a triple-zeta basis on every atom moved 21 smaller cases' barriers by 1.2 kJ/mol (1.4%) on average, and by at most 4. The forces leave out the grid's response. Adding it, on a finer grid, moved 34 structures' free energies by 0.3 kJ/mol on average (0.4% of a typical barrier), and by at most 3.", "separate_reactants": {"about": "The zero of every level is the cluster alone at 1 mol/L, and the etchant together with its waters at 1 mol/L, each in the continuum. The etchant's waters are arranged as in a further search, for forms with fewer hydrogen bonds, whose softer vibrations lower the free energy. ", "cluster": {"centre": "Si2", "centre's_charge": 0.2, "centre's_neighbours": [{"atoms": "Si2–H7", "group": "H, which leaves", "length_ang": 1.489, "bond_order": 0.96, "charge": -0.11}, {"atoms": "Si2–Si1", "group": "SiH₃", "length_ang": 2.347, "bond_order": 1.01, "charge": 0.4, "angle_from_the_leaving_atom": 110}, {"atoms": "Si2–Si3", "group": "SiH₃", "length_ang": 2.348, "bond_order": 1.01, "charge": 0.4, "angle_from_the_leaving_atom": 110}, {"atoms": "Si2–H8", "group": "H", "length_ang": 1.489, "bond_order": 0.96, "charge": -0.11, "angle_from_the_leaving_atom": 108}], "highest_filled_eV": -9.796, "lowest_empty_eV": 1.121}, "etchant_with_its_waters": {"molecules": "OH⁻ + 6 H₂O", "highest_filled_eV": -10.06}}, "mechanism": "associative: the centre takes a new group, and the bond breaks afterwards", "lowest_path_found": [{"point": "the reactants' complex", "molecules": "Si₃H₈ + OH⁻ + 6 H₂O", "free_energy_at_25_C_kJ_per_mol": {"ωB97M-V": 34.0, "PBE0-D3(BJ)": 30.6, "r²SCAN-D4": 31.1, "LC-ωPBE-D3(BJ)": 33.8, "ωB97M-V in C-PCM": 35.7}, "energy_without_thermal_terms_by_ωB97M-V_kJ_per_mol": -27.5, "centre": "Si2", "centre's_charge": 0.19, "centre's_neighbours": [{"atoms": "Si2–H4", "group": "H, which leaves", "length_ang": 1.49, "bond_order": 0.96, "charge": -0.11}, {"atoms": "Si2–Si1", "group": "SiH₃", "length_ang": 2.347, "bond_order": 1.01, "charge": 0.39, "angle_from_the_leaving_atom": 109}, {"atoms": "Si2–Si3", "group": "SiH₃", "length_ang": 2.347, "bond_order": 1.0, "charge": 0.39, "angle_from_the_leaving_atom": 109}, {"atoms": "Si2–H15", "group": "H", "length_ang": 1.483, "bond_order": 0.96, "charge": -0.11, "angle_from_the_leaving_atom": 108}], "imaginary_modes_counted_as_real_per_cm": ["10i"]}, {"point": "saddle 1", "what": "Between the two ends of its descents, Si2–O5 forms.", "unstable_mode_per_cm": "107i", "that_mode_mostly_changes": ["Si2–O5"], "free_energy_at_25_C_kJ_per_mol": {"ωB97M-V": 56.7, "PBE0-D3(BJ)": 58.3, "r²SCAN-D4": 57.8, "LC-ωPBE-D3(BJ)": 62.7, "ωB97M-V in C-PCM": 49.5}, "energy_without_thermal_terms_by_ωB97M-V_kJ_per_mol": -12.2, "centre": "Si2", "centre's_charge": 0.3, "centre's_neighbours": [{"atoms": "Si2–H4", "group": "H, which leaves", "length_ang": 1.541, "bond_order": 0.83, "charge": -0.24}, {"atoms": "Si2–Si1", "group": "SiH₃", "length_ang": 2.34, "bond_order": 0.99, "charge": 0.38, "angle_from_the_leaving_atom": 100}, {"atoms": "Si2–Si3", "group": "SiH₃", "length_ang": 2.343, "bond_order": 0.99, "charge": 0.37, "angle_from_the_leaving_atom": 96}, {"atoms": "Si2–O5", "group": "OH", "length_ang": 2.241, "bond_order": 0.19, "charge": -0.89, "hydrogen_bonds_accepted": 2, "angle_from_the_leaving_atom": 178}, {"atoms": "Si2–H15", "group": "H", "length_ang": 1.488, "bond_order": 0.93, "charge": -0.14, "angle_from_the_leaving_atom": 97}]}, {"point": "intermediate 1", "what": "an adduct", "molecules": "Si₃H₉O⁻ + 6 H₂O", "free_energy_at_25_C_kJ_per_mol": {"ωB97M-V": 40.1, "PBE0-D3(BJ)": 41.9, "r²SCAN-D4": 43.8, "LC-ωPBE-D3(BJ)": 52.5, "ωB97M-V in C-PCM": 33.9}, "energy_without_thermal_terms_by_ωB97M-V_kJ_per_mol": -34.2, "centre": "Si2", "centre's_charge": 0.54, "centre's_neighbours": [{"atoms": "Si2–H4", "group": "H, which leaves", "length_ang": 1.496, "bond_order": 0.89, "charge": -0.18}, {"atoms": "Si2–Si1", "group": "SiH₃", "length_ang": 2.346, "bond_order": 0.96, "charge": 0.3, "angle_from_the_leaving_atom": 117}, {"atoms": "Si2–Si3", "group": "SiH₃", "length_ang": 2.543, "bond_order": 0.73, "charge": 0.13, "angle_from_the_leaving_atom": 89}, {"atoms": "Si2–O9", "group": "OH", "length_ang": 1.852, "bond_order": 0.4, "charge": -0.89, "hydrogen_bonds_accepted": 2, "angle_from_the_leaving_atom": 93}, {"atoms": "Si2–H15", "group": "H", "length_ang": 1.492, "bond_order": 0.88, "charge": -0.18, "angle_from_the_leaving_atom": 121}]}, {"point": "saddle 2", "what": "Between the two ends of its descents, Si2–H4 breaks and H23 moves from O7 to H4.", "unstable_mode_per_cm": "757i", "that_mode_mostly_changes": ["O7–H23", "H4–H23"], "free_energy_at_25_C_kJ_per_mol": {"ωB97M-V": 76.2, "PBE0-D3(BJ)": 68.6, "r²SCAN-D4": 64.1, "LC-ωPBE-D3(BJ)": 78.6, "ωB97M-V in C-PCM": 74.6}, "energy_without_thermal_terms_by_ωB97M-V_kJ_per_mol": 14.0, "centre": "Si2", "centre's_charge": 0.6, "centre's_neighbours": [{"atoms": "Si2–H4", "group": "H₂, which leaves", "length_ang": 2.079, "bond_order": 0.19, "charge": -0.29}, {"atoms": "Si2–Si1", "group": "SiH₃", "length_ang": 2.34, "bond_order": 0.96, "charge": 0.35, "angle_from_the_leaving_atom": 73}, {"atoms": "Si2–Si3", "group": "SiH₃", "length_ang": 2.339, "bond_order": 0.96, "charge": 0.36, "angle_from_the_leaving_atom": 73}, {"atoms": "Si2–O5", "group": "OH", "length_ang": 1.728, "bond_order": 0.6, "charge": -0.9, "hydrogen_bonds_accepted": 1, "angle_from_the_leaving_atom": 178}, {"atoms": "Si2–H15", "group": "H", "length_ang": 1.475, "bond_order": 0.92, "charge": -0.15, "angle_from_the_leaving_atom": 81}], "other_changing_bonds": [{"atoms": "H4–H23", "length_ang": 0.992, "bond_order": 0.47}, {"atoms": "O7–H23", "length_ang": 1.273, "bond_order": 0.39}]}, {"point": "the products' complex", "molecules": "Si₃H₇O⁻ + H₂ + 6 H₂O", "free_energy_at_25_C_kJ_per_mol": {"ωB97M-V": -47.3, "PBE0-D3(BJ)": -42.7, "r²SCAN-D4": -53.2, "LC-ωPBE-D3(BJ)": -40.8, "ωB97M-V in C-PCM": -53.3}, "energy_without_thermal_terms_by_ωB97M-V_kJ_per_mol": -94.5, "centre": "Si2", "centre's_charge": 0.72, "centre's_neighbours": [{"atoms": "Si2–H4", "group": "H₂, which leaves", "length_ang": 4.084, "bond_order": 0, "charge": -0.0}, {"atoms": "Si2–Si1", "group": "SiH₃", "length_ang": 2.362, "bond_order": 0.94, "charge": 0.3}, {"atoms": "Si2–Si3", "group": "SiH₃", "length_ang": 2.36, "bond_order": 0.94, "charge": 0.31}, {"atoms": "Si2–O11", "group": "O", "length_ang": 1.619, "bond_order": 0.89, "charge": -1.02, "hydrogen_bonds_accepted": 3}, {"atoms": "Si2–H15", "group": "H", "length_ang": 1.5, "bond_order": 0.88, "charge": -0.18}], "imaginary_modes_counted_as_real_per_cm": ["52i", "6i"]}], "barrier": {"at_25_C_kJ_per_mol": {"ωB97M-V": 76.2, "PBE0-D3(BJ)": 68.6, "r²SCAN-D4": 64.1, "LC-ωPBE-D3(BJ)": 78.6, "ωB97M-V in C-PCM": 74.6}, "range_over_the_methods_kJ_per_mol": 14.5, "that_range_as_percent_of_ωB97M-V's_barrier": 19, "by_ωB97M-V_it_runs": "from the separate reactants to saddle 2", "its_parts_by_ωB97M-V_kJ_per_mol": {"energy_in_a_vacuum": -10.7, "the_continuum": 24.8, "zero_point_energy": 1.7, "thermal_enthalpy": -4.0, "minus_T_times_entropy": 64.4}, "the_same_rise_by_the_structures'_B3LYP-D4_kJ_per_mol": 86.4}, "rates": [{"celsius": 25, "barrier_by_ωB97M-V_kJ_per_mol": 76.2, "log10_of_the_rate_per_second_with_1_mol_per_L_of_etchant": {"ωB97M-V": -0.6, "PBE0-D3(BJ)": 0.8, "r²SCAN-D4": 1.6, "LC-ωPBE-D3(BJ)": -1.0, "ωB97M-V in C-PCM": -0.3}, "log10_of_the_dilute_rate_constant_from_the_separate_reactants_by_ωB97M-V_L_per_mol_s": -0.6}, {"celsius": 80, "barrier_by_ωB97M-V_kJ_per_mol": 87.6, "log10_of_the_rate_per_second_with_1_mol_per_L_of_etchant": {"ωB97M-V": -0.1, "PBE0-D3(BJ)": 1.0, "r²SCAN-D4": 1.7, "LC-ωPBE-D3(BJ)": -0.5, "ωB97M-V in C-PCM": 0.1}}], "net_reaction": {"about": "That bond's reaction with the neutral reagent, between separate molecules in the continuum with no explicit water, each at 1 mol/L but for water, which is pure. Against eight measured equilibria, ωB97M-V's net reactions are 28 kJ/mol (109%) too favourable for the four in which HF replaces a borate's OH, and 6 (47%) off on average for the rest.", "smiles": "O + [SiH3][SiH2][SiH3] >> O[SiH]([SiH3])[SiH3] + [H][H]", "free_energy_at_25_C_kJ_per_mol": {"ωB97M-V": -41.3, "PBE0-D3(BJ)": -34.7, "r²SCAN-D4": -45.9, "LC-ωPBE-D3(BJ)": -37.4, "CCSD(T)": -39.3, "ωB97M-V in C-PCM": -48.6}, "energy_without_thermal_terms_by_ωB97M-V_kJ_per_mol": -28.4}, "other_saddles_or_held_points": {"about": "These are the structures' own B3LYP-D4 energies, with no thermal terms, above the reactants' complex. None is on the paths above.", "list": [{"between": ["the products' complex", "an intermediate with the bond broken and a new group on the centre"], "is_a_saddle": true, "energy_kJ_per_mol": 37.7, "changing_bonds_ang": ["H–H 1.14", "O–H 1.12"]}, {"between": ["intermediate 1", "an intermediate with the bond broken and a new group on the centre"], "is_a_saddle": false, "energy_kJ_per_mol": 47.4, "changing_bonds_ang": ["Si–H 2.27"]}]}, "starts_in_the_search": 8416, "series": ["Si–H, with H or SiH₃ on the centre, in which what changes is the number of SiH₃ groups on the centre", "MH–H with two M′H₃ groups, in which what changes is the elements M and M′", "SiH(SiH₃)₂–H with each etchant"], "structures_ang": {"the separate cluster": ["Si 0.111 -1.782 0.814", "Si -0.860 0.305 0.353", "Si 0.521 1.559 -1.073", "H 0.327 -2.533 -0.451", "H 1.427 -1.596 1.481", "H -0.759 -2.597 1.703", "H -2.189 0.105 -0.289", "H -1.071 1.049 1.626", "H -0.070 2.893 -1.359", "H 0.709 0.839 -2.360", "H 1.854 1.757 -0.445"], "the reactants' complex": ["Si 1.165 2.123 2.284", "Si 2.011 1.242 0.279", "Si 1.920 2.874 -1.406", "H 3.427 0.828 0.486", "O -1.702 -0.362 1.745", "O 0.600 -1.865 2.269", "O -1.083 -2.462 -1.477", "O -2.836 -2.489 0.419", "O -1.817 1.428 -0.384", "O 1.148 -2.938 -0.246", "O -0.856 -0.077 -2.420", "H -0.236 2.582 2.104", "H 1.205 1.131 3.388", "H 1.989 3.297 2.682", "H 1.238 0.050 -0.148", "H 2.368 2.329 -2.716", "H 0.525 3.367 -1.558", "H 2.788 4.030 -1.056", "H -1.670 0.327 1.043", "H -0.167 -1.275 2.091", "H 0.815 -2.251 1.388", "H -1.249 -3.113 -2.174", "H 0.282 -2.764 -0.763", "H -3.696 -2.266 0.033", "H -2.181 -2.506 -0.370", "H -1.419 0.932 -1.149", "H -2.176 -1.115 1.314", "H -1.351 2.277 -0.355", "H 1.803 -2.352 -0.653", "H -0.932 -1.042 -2.074", "H 0.089 0.062 -2.578"], "saddle 1": ["Si 1.045 0.087 3.813", "Si 1.516 -1.567 2.226", "Si -0.335 -2.581 1.210", "H 1.840 -2.747 3.162", "O 1.100 0.144 0.839", "O -1.479 -1.132 -2.406", "O 1.365 1.917 -2.714", "O -1.093 1.539 0.760", "O -1.023 2.890 -1.632", "O 1.055 -0.633 -1.599", "O -2.625 1.220 -3.190", "H -0.364 0.555 3.695", "H 1.915 1.284 3.638", "H 1.221 -0.363 5.227", "H 2.824 -1.542 1.516", "H -1.064 -3.409 2.215", "H 0.082 -3.514 0.123", "H -1.328 -1.644 0.620", "H 1.852 0.753 0.888", "H -0.548 -0.979 -2.095", "H -1.948 -1.458 -1.623", "H 1.338 0.991 -2.388", "H 0.547 2.317 -2.337", "H -0.229 1.005 0.835", "H -1.124 2.089 1.556", "H -1.632 2.360 -2.197", "H -1.055 2.443 -0.750", "H 1.102 -0.352 -0.607", "H 1.695 -1.351 -1.709", "H -2.212 0.355 -2.939", "H -2.439 1.321 -4.136"], "intermediate 1": ["Si -2.003 0.884 1.808", "Si -1.324 0.983 -0.436", "Si -0.362 3.280 0.078", "H -2.273 1.622 -1.398", "O 3.087 -0.205 -0.991", "O -0.310 -2.559 0.390", "O -0.567 -1.558 -3.140", "O 1.601 -2.470 -1.637", "O -1.846 -0.728 -0.919", "O 2.289 0.768 1.447", "O 0.949 -1.374 2.462", "H -3.091 1.883 2.030", "H -2.528 -0.423 2.310", "H -0.894 1.270 2.727", "H 0.060 0.613 -0.853", "H 0.157 4.006 -1.140", "H -1.184 4.347 0.759", "H 0.872 3.240 0.955", "H 2.892 0.479 -1.649", "H 0.422 -2.620 -0.269", "H 0.434 -1.806 1.726", "H -1.113 -1.271 -2.356", "H -1.063 -2.288 -3.540", "H 2.121 -1.660 -1.420", "H 0.896 -2.163 -2.252", "H -0.940 -1.920 -0.034", "H -2.805 -0.875 -0.894", "H 1.702 1.536 1.350", "H 2.779 0.178 -0.130", "H 1.732 0.051 1.845", "H 0.309 -1.220 3.172"], "saddle 2": ["Si 2.130 1.539 1.422", "Si 0.216 0.193 1.460", "Si -1.616 1.148 2.556", "H -0.287 1.922 0.421", "O 0.635 -1.267 2.282", "O -1.664 -2.486 -1.401", "O -0.755 1.623 -1.775", "O 1.470 0.412 -2.585", "O -2.811 -0.007 -1.409", "O 1.066 -2.252 -1.909", "O 2.305 -2.735 0.537", "H 2.628 1.730 0.031", "H 1.848 2.885 1.991", "H 3.267 0.967 2.206", "H -0.124 -0.414 0.159", "H -1.335 2.557 2.947", "H -2.816 1.149 1.672", "H -2.007 0.423 3.803", "H 0.964 -1.179 3.190", "H -2.097 -1.592 -1.405", "H -2.120 -2.987 -2.093", "H -0.939 2.509 -2.123", "H -0.490 1.811 -0.544", "H 2.166 0.758 -2.007", "H 0.642 0.908 -2.307", "H -2.065 0.646 -1.572", "H -3.129 0.203 -0.518", "H 0.096 -2.328 -1.748", "H 1.209 -1.305 -2.148", "H 1.864 -2.559 -0.328", "H 1.746 -2.270 1.196"], "the products' complex": ["Si -2.705 -0.524 1.820", "Si -1.970 -0.662 -0.420", "Si -1.754 -2.953 -0.944", "H 1.775 -1.917 -1.459", "O -0.299 2.624 0.345", "O 0.697 1.627 2.825", "O 0.734 0.620 -2.835", "O 3.487 1.084 0.092", "O 1.320 -0.388 1.089", "O 1.841 2.781 -1.443", "O -0.581 0.145 -0.623", "H -2.900 0.887 2.260", "H -3.997 -1.239 2.029", "H -1.708 -1.134 2.745", "H -3.086 -0.134 -1.274", "H -0.741 -3.608 -0.069", "H -3.041 -3.682 -0.753", "H -1.323 -3.175 -2.354", "H -0.476 1.714 -0.028", "H -0.042 1.369 3.396", "H 1.941 -2.512 -1.904", "H 1.522 2.062 -2.037", "H 0.200 0.382 -2.012", "H 2.981 1.725 -0.456", "H 2.790 0.497 0.458", "H 0.585 -0.244 0.408", "H 1.322 -1.335 1.290", "H 1.365 -0.107 -2.937", "H 1.119 2.851 -0.775", "H 0.921 0.810 2.313", "H 0.023 2.434 1.251"]}, "run_times": ["search by a learned potential (OrbMol-v2) plus a model of solvation (31 atoms): 770 s on 32 vCPUs (Intel Xeon).", "convergence of saddles, with the descents to their ends, by B3LYP-D4 in C-PCM water, in PySCF, 4 runs (31 atoms): 655 to 1,093 s each on 8 vCPUs (AMD EPYC, Intel Xeon).", "relaxation of the lowest candidates by B3LYP-D4 in C-PCM water, in PySCF, 3 runs (31 atoms): 479 to 703 s each on 8 vCPUs (AMD EPYC).", "vibrations by B3LYP-D4 in C-PCM water, in PySCF, 5 runs (31 atoms): 547 to 770 s each on 32 vCPUs (AMD EPYC).", "def2-TZVPD single points in PySCF, in four functionals in SMD water, and in ωB97M-V also in C-PCM and a vacuum, 11 runs (2 to 31 atoms): 5 to 1,248 s each on 4 vCPUs (AMD EPYC, Intel Xeon).", "search by a learned potential (OrbMol-v2) plus a model of solvation, 5 runs (11 to 31 atoms): 17 to 1,089 s each on 16 vCPUs (AMD EPYC, Intel Xeon).", "relaxed scan of a bond by B3LYP-D4 in C-PCM water, in PySCF (31 atoms): 598 s on 8 vCPUs (Intel Xeon).", "relaxation of the lowest candidates by B3LYP-D4 in C-PCM water, in PySCF, 5 runs (2 to 20 atoms): 12 to 267 s each on 4 vCPUs (AMD EPYC).", "vibrations by B3LYP-D4 in C-PCM water, in PySCF, 4 runs (2 to 12 atoms): 4 to 205 s each on 4 vCPUs (AMD EPYC).", "vibrations by B3LYP-D4 in C-PCM water, in PySCF (20 atoms): 323 s on 16 vCPUs (AMD EPYC).", "search by a learned potential (OrbMol-v2) plus a model of solvation, 2 runs (2 to 3 atoms): 10 to 13 s each on 4 vCPUs (AMD EPYC)."]}